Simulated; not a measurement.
{"formula": "EuPd2Pt3", "space_group": "P6/mmm", "property": "Mössbauer parameters", "of": {"nucleus": "151Eu"}, "method": {"name": "r²SCAN", "program": "dft", "known_error": "In our tests its isomer shifts missed 26 measured ones by 1.3 mm/s on average, of a range of 14."}, "notes": ["The parameters are for atoms at rest. Velocities are for the γ ray of 21.54 keV. The coupling is eQVzz, for the ground level's tabulated quadrupole moment Q of +903 mb (Stone, IAEA, INDC(NDS)-0833, 2021).", "The isomer shift is against EuF₃, from the density at the nucleus by a straight line that is fitted to the measured shifts of 26 sites. It spreads the shifts of Eu(II) about half as widely again as they are measured. For Eu(III) it has held only in oxides and a fluoride. Beside Cl and Br, r²SCAN left that ion partly divalent, and its shift 4 mm/s too low. We haven't compared this nucleus's calculated couplings with measured ones.", "Spin–orbit coupling is left out, which can move the gradients at and beside Eu and Pt. In our tests it moved some heavy elements' by next to nothing, and Bi's in Bi₂Se₃ by over half.", "The gradients are those of the magnetic state, whose order, uneven filling of the orbitals or slight distortion can give a site a gradient or an asymmetry that the structure's symmetry forbids.", "In a metal, Eu that is really trivalent or of intermediate valence can come out too nearly divalent, with a shift that is several mm/s too low.", "The remaining notes are on the crystal's structure and ground state.", "r²SCAN puts Eu's filled 4f levels too high, which narrows the gap of a compound of divalent Eu or closes it, and its volume can be 5% too small. It also binds trivalent Eu too weakly, by about 0.6 eV for each Eu atom beyond its usual error, in our test against measurement.", "r²SCAN can choose the wrong magnetic order in a metal."], "caution": "Some of these results are doubtful; see the notes after them.", "values": {"sites": {"Eu": {"isomer_shift_mm_per_s": -7.5, "quadrupole_coupling_mm_per_s": 6.65, "Vzz_1e21_V_per_m2": 5.29, "asymmetry": 0.67, "Vzz_axis": "along c"}}}, "structure": {"cell": {"a": 5.352, "c": 4.419}, "sites": [["Eu", "1a", 0, 0, 0], ["Pd", "2c", "1/3", "2/3", 0], ["Pt", "3g", 0.5, 0, 0.5]], "relaxed_in": "r²SCAN", "starting_structure": "a calculated one from the Open Quantum Materials Database"}, "ground_state": {"method": "r²SCAN", "program": "dft", "energy_above_hull_meV_per_atom": 0, "magnetic_order": "antiferromagnetic", "kind_of_order_is_decided_in_this_method": false}, "notes_on_the_results": {"notes": ["At Eu, a coarser mesh of k-points changes the quadrupole coupling by 0.54 mm/s.", "No hyperfine field is given, since in our tests at Eu and Gd its contact part was 3 to 8 times the whole measured field.", "The remaining notes are on the crystal's structure and ground state.", "The magnetic order is undecided, since the lowest states are too close to rank with confidence."]}, "run_times": {"this_property": ["r²SCAN single point with electric field gradients, 2 runs (12 atoms, spin-polarised): 58 s (500 k-points) and 99 s (1,008 k-points) on 16 vCPUs (Intel Xeon)."]}}